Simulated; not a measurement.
{"material": "amorphous Si₄₂N₃₅H₂₃ at 2.465 g/cm³", "nominal_atomic_percent": {"H": 23.0, "N": 35.0, "Si": 42.0}, "how_its_cells_were_made": "Learned potentials (NEPs) cooled 6 melts of about 117 atoms (starting temperature 3400 to 4000 K) at 7.3 to 130 K/ps, at the stated density. Of several coolings of each, the amorphous one of lowest energy was annealed by the learned potential PET-MAD. The amorphous ones were 4 from NEP89 and 2 from the NEP fitted to PBEsol. VASP, in r²SCAN+rVV10 without spin, then relaxed each glass's atoms at 0 K. Springs hindered gas molecules from forming while it was hot. The density is an input. So fast a quench leaves far more dangling bonds than a real film has, and the composition may really crystallise or unmix.", "cell": "Number 5 of 6. One cell's values scatter about the glass's.", "atoms_in_the_cell": {"H": 27, "N": 41, "Si": 49}, "structure": {"method": "A learned potential's quench, last relaxed in r²SCAN+rVV10 by our DFT code.", "cubic_cell_side_angstrom": 11.003, "positions_angstrom": {"H": [[0.24, 2.47, 3.94], [8.2, 10.52, 9.61], [1.22, 1.25, 2.66], [6.96, 0.14, 0.59], [7.15, 3.8, 9.55], [10.73, 3.52, 1.95], [0.06, 1.29, 6.02], [4.69, 3.61, 1.78], [7.66, 10.59, 2.65], [7.16, 1.09, 8.4], [5.55, 5.33, 8.78], [9.98, 5.78, 0.67], [9.25, 1.47, 7.38], [7.92, 4.74, 5.52], [9.82, 4.2, 3.55], [3.04, 6.96, 10.27], [9.29, 3.73, 6.67], [5.15, 10.9, 10.72], [3.57, 5.31, 0.24], [9.12, 2.36, 5.05], [5.36, 2.03, 10.99], [2.15, 0.59, 5.08], [0.98, 0.73, 7.57], [5.05, 2.91, 8.13], [4.78, 5.95, 3.09], [3.26, 7.8, 1.98], [6.32, 2.02, 1.49]], "N": [[5.24, 9.87, 8.31], [3.76, 1.14, 2.01], [5.62, 7.88, 10.21], [3.04, 4.68, 8.66], [1.02, 4.68, 10.6], [10.56, 6.15, 5.03], [8.67, 1.88, 2.36], [6.29, 8.13, 3.24], [4.15, 7.87, 1.45], [9.69, 8.38, 8.86], [4.23, 7.3, 7.85], [3.19, 9.38, 10.12], [3.47, 0.96, 8.93], [0.68, 4.67, 7.06], [5.89, 9.31, 5.74], [9.33, 6.28, 7.35], [10.44, 8.77, 5.94], [7.1, 7.84, 7.83], [8.51, 6.22, 2.98], [10.22, 2.21, 10.93], [9.62, 10.63, 0.91], [9.71, 4.24, 9.18], [1.19, 2.63, 8.98], [9.33, 8.73, 3.0], [8.02, 8.6, 0.52], [2.17, 7.02, 6.0], [2.0, 7.56, 3.17], [6.19, 1.33, 3.89], [8.38, 4.18, 0.83], [4.22, 10.39, 4.06], [5.0, 0.97, 6.47], [3.22, 9.61, 6.45], [8.11, 7.73, 5.28], [6.48, 6.19, 1.23], [1.51, 0.64, 0.19], [6.92, 3.95, 3.22], [8.32, 10.11, 6.96], [2.82, 2.67, 6.68], [9.95, 0.09, 4.0], [8.0, 6.28, 9.94], [3.04, 2.89, 10.93]], "Si": [[9.99, 4.7, 7.51], [6.68, 4.11, 5.01], [2.13, 0.41, 1.83], [8.27, 4.58, 10.11], [1.51, 9.24, 3.24], [10.9, 8.07, 10.14], [7.96, 7.75, 3.57], [10.36, 1.61, 4.77], [10.81, 0.59, 10.78], [0.01, 3.44, 9.94], [8.0, 10.26, 0.04], [1.91, 3.68, 7.75], [1.08, 6.27, 2.43], [5.07, 8.84, 4.29], [8.5, 7.15, 8.55], [4.82, 10.26, 6.71], [7.01, 2.31, 2.73], [3.97, 7.98, 10.78], [7.95, 0.79, 7.16], [0.36, 10.83, 8.54], [3.42, 3.05, 4.99], [9.89, 9.53, 7.47], [8.98, 0.22, 2.58], [4.47, 1.04, 3.63], [10.44, 9.44, 4.24], [9.63, 7.2, 5.92], [4.31, 2.44, 0.95], [1.75, 9.05, 9.14], [2.69, 10.21, 4.92], [4.38, 5.53, 7.89], [2.78, 8.07, 7.22], [2.73, 4.48, 10.37], [7.34, 8.78, 6.39], [4.31, 10.58, 9.57], [6.43, 1.72, 5.62], [7.55, 5.11, 2.08], [4.1, 1.91, 7.59], [4.67, 5.09, 5.58], [10.1, 5.65, 3.45], [3.25, 6.89, 4.51], [9.66, 8.74, 1.24], [2.3, 4.76, 3.83], [1.11, 5.67, 5.67], [2.3, 1.69, 9.99], [9.52, 2.95, 1.33], [0.35, 6.11, 0.25], [5.37, 7.01, 2.27], [5.57, 8.17, 8.52], [7.03, 7.25, 10.99]]}}, "density": {"method": "It's an input.", "g_per_cm3": 2.46}, "pressure": {"method": "The static pressure at that density, in r²SCAN+rVV10 by our DFT code.", "known_error": "It was within 1.5 GPa of VASP's in 19 films. It depends on the quench, and isn't a prediction of a deposited film's stress.", "gpa": 0.4}, "thermal_conductivity": {"method": "Calculated by the harmonic theory of Allen and Feldman, in r²SCAN+rVV10 without spin, by our plane-wave PAW DFT code. That relaxed the cell's atoms again at its volume, to 0.003 eV/Å, and found its force constants by perturbation theory, at 500 eV and the k-point (¼, ¼, ¼). They were interpolated to 4×4×4 wavevectors, with the long-ranged forces of the Born charges. A mode's diffusivity sums its couplings to the others by the heat flux, and we gave that sum's delta function a Gaussian's standard deviation of 1.7 meV, which is four spacings of the lower half of the modes. The modes have Bose–Einstein statistics, and the structure is frozen at every temperature. Anharmonicity, the long free paths of sound waves, any electrons' heat and a film's interfaces are left out.", "known_error": "It failed its check, and can read far too low. For 17 films of silicon nitride, silicon and carbon at room temperature, it gave a median 0.7 of the measured value, and 0.4 to 1.0 for eight in ten. It told them apart no better than one constant does. Hydrogenated silicon came out at a third of the measured value, and a bulk diamond-like carbon at under a tenth. Three carbon films read 0.8 to 1.5 at room temperature, and 0.4 to 0.9 at 100 K.", "cautions": ["Some of these results are doubtful; see the notes after them."], "at_300_k_w_per_m_k": 0.928, "along_x_y_and_z_at_300_k_w_per_m_k": [0.897, 0.903, 0.985], "by_temperature_w_per_m_k": {"100 K": 0.396, "150 K": 0.597, "200 K": 0.742, "250 K": 0.848, "300 K": 0.928, "400 K": 1.04, "500 K": 1.1, "600 K": 1.14}, "notes_on_the_results": {"cautions": ["In this cell, halving or doubling the Gaussian changes the value at 100 K by 13%."]}}, "dielectric_response": {"method": "Perturbation theory in r²SCAN+rVV10 by our DFT code, on a shifted 2×2×2 mesh, with the ions' part from the harmonic modes at Γ. One soft mode can dominate that part in a cell.", "known_error": "These weren't checked against measurements, and defect levels in a quenched cell's gap can inflate them. In 16 cells the electronic constant was a median 7% above that of a method in VASP, and the static one 11%.", "electronic_dielectric_constant": 5.37, "static_dielectric_constant": 8.81, "mean_born_charges_e": {"H": -0.45, "N": -2.65, "Si": 2.47}}, "run_times": ["r²SCAN+rVV10 relaxation, perturbation theory with a field and Allen–Feldman sums in our DFT code (117 atoms): 500 s on 16 vCPUs (AMD EPYC)."]}